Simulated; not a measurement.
{"film": "amorphous In–Ga–Zn oxide (In:Ga:Zn = 3:1:1)", "defect": "a proton", "series": "Protons in whole cells of amorphous In–Ga–Zn oxides, from film to film", "method": "Plane-wave PAW DFT in our DFT code, at the one k-point (¼, ¼, ¼) and at the film's own fixed lattice. r²SCAN found the structures, with the middle of a smooth cutoff at 330 eV in the searches and then at 540 eV. HSE06, DD-PBE0 and HISS are single points at those structures, at 510 eV. DD-PBE0 has 1/ε∞ = 0.26 of exact exchange, by the film's calculated ε∞, and HISS is a double range-separated hybrid. An even number of electrons was relaxed without spin, and then tested for a lower magnetic state in r²SCAN, but not in the hybrids. \"HSE06, relaxed\" has each structure converged again in HSE06. The search alone was at the k-point (½, ½, ½). A site is named by the metals about its O in the perfect film. The proton was relaxed from three starts on every O, and from more on the lower ones, with no anneal of the film. The hydride was relaxed in holes throughout the cell, and again about the lowest. A minimum or a hop wasn't kept if its atoms that move over 0.5 Å are 20 or more, and form a chain across the cell, and so join their own images. A glass can relax for good when it's disturbed. So at low or limiting minima the defect was undone and the film relaxed, and any gain of over 0.05 eV was added back there, and at each minimum that is nearer to that film than to the first. That test can miss a gain, so a low site may still owe some of its depth to one. It can also find a gain that a form hadn't taken, which puts that form too high. H⁻ was also searched at a few single sites of the same cell, at (¼, ¼, ¼) and with its hops. The lowest of those forms count too where, after tests for a chain and for a gain, they lie clearly under the others in r²SCAN or in a hybrid's single point. At −1, H was also searched throughout the cell as a hydroxyl beside two electrons that metals trap, mostly by drawing two metals together as the O between them made way. That search was at (¼, ¼, ¼), and passed over any form whose undoing left the glass itself lower. Each such form has its own correction for images. It had no hops, so how fast it arises is unknown. The table's energies are r²SCAN single points at 540 eV on the search's structures. An O's lowest minimum may also be one that the search for hops came upon, and the low sites were searched hardest. The cell's lowest were relaxed again at 540 eV. A linear fit of ours, of the hybrids' energies to interatomic distances, then picked any further minima of charge +1 that a hybrid might put under the lowest, and up to three of those were converged too. One was passed over if it lay in another relaxed film, or if its own or a neighbour's undoing showed a gain in r²SCAN, or by that fit one of over half its depth in a hybrid. No value is the fit's. A formation energy has the Fermi level at the same method's conduction edge, with the atoms at rest, counts O from ½O₂ and H from ½H₂, and has Kumagai and Oba's correction for a charge's images, as the mean over the cell's converged structures at that charge. The level is the Fermi level at which the lowest forms that were found at the two charges tie, wherever they lie in the cell. It's counted from that edge, so one in the gap is negative. Lengths, charges and harmonic wavenumbers are r²SCAN's. In, Ga and Zn count as bonded to O within 2.65, 2.35 and 2.5 Å, and to H within 2.45, 2.2 and 2.25. A bond to O is broken or made if it passes that by 0.15 Å on both sides.", "film's_making": "The film is modelled by 8 cubic, periodic and stoichiometric cells of 168 atoms, with no surface and no hydrogen of their own. A learned potential cooled each from a melt, at 10 K/ps from 1,900 to 700 K, at no pressure. r²SCAN relaxed the cells to zero pressure, though a cube keeps a shear stress of about 1 GPa, and aged them: it put a vacancy (neutral, and +2) or a proton at each O, or a hydride beside each metal atom, relaxed, undid that and relaxed again, and kept any form that was over 0.04 eV lower with no O–O or metal–metal bond. A wider search can still find lower ones. A sputtered or ALD film isn't made so, and its structure may differ.", "known_errors": "In six cells of different compositions, r²SCAN's search for the proton went on with more starts at every O and about 70% more hops, which lowered the lowest site in one, by 0.06 eV. An anneal by a learned potential, of 32 ps at up to 900 K, then led to a deeper site in two, by 0.12 and 0.18 eV (9 and 15% of the long-range barrier), or in all six, by up to 0.5, if changes that span the cell count. None of those cells was of lowered density. Some of a site's depth in a hybrid may be a gain of the film's that r²SCAN lacks. The remaining tests were of defects at single sites in such films. Forms in five compositions were relaxed again in cells eight times as large, in r²SCAN at the lower cutoff and with no new search. Some bare vacancies then gave their electrons to the band, and fell by 0.4 to 1.5 eV (30% of r²SCAN's gap or more), so the small cell can hold forms that a film wouldn't. They were all three neutral ones whose filled level lay within 0.3 eV of the conduction edge, three of 13 from there to 0.7, and seven of nine at +1 within 0.6, but none of 13 deeper forms. With electrons kept at the defect, 39 levels moved by 0.05 eV (root mean square; 4% of that gap), and 81 formation energies by 0.06, but 20 others, in which more than five atoms move over 0.5 Å, by 0.18 (15%). At the same structures, 16 r²SCAN levels differed in VASP by 0.04 eV, and 40 formation energies by 0.07 (root mean squares; 3 and 5% of the gap). From each method's conduction edge, 29 levels lay on average 0.57 eV higher in r²SCAN than in the RPA with G₀W₀'s edge, and 0.40 higher in HSE06 (19 and 14% of G₀W₀'s gap). DD-PBE0's and HISS's differed from the RPA's by 2 and 5% of it (root mean squares), though their gaps are 17% wider. Those tests were made before the hydroxyl was searched at −1. With about twice the starts its energy stayed within 0.05 eV at 17 of 24 sites, fell at six, by up to 0.3 eV (about 25% of r²SCAN's gap), and rose at one, by 0.4. A site then also starts from the whole cell's other minima, which lowered about one in eight, by a median of 0.3 eV and up to 1.2. Others may be missed by as much. In cells eight times as large, 20 forms with two electrons trapped beside one H were relaxed again too. Five of the nine whose filled level lay over r²SCAN's conduction edge or within 0.3 eV of it gave them to the band, but none of 11 deeper ones. With their electrons kept, their levels moved by 0.05 eV (root mean square; 3% of r²SCAN's gap). With the hydroxyl, 13 r²SCAN levels differed in VASP by 0.02 eV (2% of the gap), and 11 lay on average 0.57 eV over the RPA's, HSE06's 0.36 over, DD-PBE0's 0.04 under and HISS's 0.06 over (19, 12, 1 and 2% of G₀W₀'s gap). The correction for images puts its whole charge at the H, which by a model of two point charges lowers its level by about 0.02 eV.", "lab_check": "We found no measured thermodynamic level or formation energy of this defect in an amorphous film, so those and their trends with composition are unchecked. r²SCAN and HSE06 make H a shallow donor in crystalline ZnO, In₂O₃ and β-Ga₂O₃, as H or muonium is observed to be, while DD-PBE0 and HISS put its (+1/−1) level 0.3 eV under β-Ga₂O₃'s conduction edge. In dense amorphous InGaZnO₄ each method makes the lowest H⁺ stabler than the lowest H⁻ up to the conduction edge, in all eight cells, and in HSE06 no neutral atom was stable at any of 58 sites, as measured carriers and muons imply. A hydroxyl beside two trapped electrons, which was searched after that check, is stabler than the cell's lowest H⁺ at the edge in one of them in DD-PBE0 and HISS, and in none in r²SCAN or HSE06. With no bar set, H⁻'s filled level there (at the 50 or so sites where it stood out from the valence band) was on average 27% shallower in HSE06 than a measured state that grows with H but may be OH's, and 3 to 6% deeper in HISS and DD-PBE0. Five of hydrogen's harmonic wavenumbers in crystalline ZnO and In₂O₃ were 5.3% from measured ones in r²SCAN (root mean square, with the stretches' anharmonicity taken out), which just misses our bar of 5%. HSE06's gap of amorphous InGaZnO₄ is 21% under measured ones, and DD-PBE0's and HISS's are 8 to 9% over.", "cell": {"name": "cell 1", "atoms": "In42 Ga14 Zn14 O98", "side_Å": 13.01, "film's_density_g/cm³": 6.27, "defects_per_cm³": "5e+20"}, "table_in_r²SCAN": {"columns": "the O and its metals; and at its lowest minimum, H's distances to that O and to the next in Å, the furthest move of an atom of the film in Å, and the energy. Energies are in eV, over the table's lowest.", "rows": ["70 InGaZn 0.989 1.88 1.1 0.27", "71 In2Ga 1.023 1.66 0.5 0.87", "72 InGaZn 0.981 1.97 0.4 0.64", "73 In4 1.034 1.57 0.4 1.28", "74 In2GaZn 0.975 2.26 0.5 1.40", "75 In3Ga 0.980 2.10 0.7 1.31", "76 InZn3 0.978 1.97 0.5 1.19", "77 In3Ga 1.028 1.56 0.6 1.04", "78 In4 0.972 2.43 0.4 1.13", "79 In3 0.986 2.12 0.5 0.54", "80 In4 0.981 2.05 1.0 0.99", "81 In4 0.986 1.78 0.7 0.60", "82 In3 0.992 1.63 0.7 0.37", "83 In2Ga 0.988 1.89 0.5 1.40", "84 InGa2 0.976 2.36 0.3 0.12", "85 In2GaZn 0.968 2.44 0.6 0.90", "86 In2Ga 1.041 1.53 0.5 0.80", "87 In3Zn 0.966 2.32 0.8 0.45", "88 In3Zn 0.982 1.98 0.8 1.41", "89 In2GaZn 0.987 1.68 0.6 0.43", "90 In3Ga 1.044 1.47 0.5 1.51", "91 In2Zn 0.993 1.73 0.8 0.07", "92 InZn3 1.035 1.46 0.5 0.86", "93 In2Zn 0.980 1.83 1.5 0.43", "95 In2Zn 0.977 2.12 0.9 0.78", "96 In3Zn 0.972 2.44 0.7 1.09", "97 InGaZn2 0.966 2.35 0.9 0.78", "98 In2Zn 0.987 1.88 0.8 0.47", "99 In3 0.986 1.83 1.0 0.65", "100 In4 1.027 1.60 1.0 0.97", "101 In3Ga 0.999 1.68 0.6 1.19", "102 In3Ga 0.977 2.17 0.6 0.86", "103 In3 1.007 1.64 0.3 0.47", "104 In3Zn 1.008 1.69 0.7 0.67", "105 In3 0.978 1.98 0.4 0.85", "106 In2GaZn 0.979 1.93 0.6 0.75", "107 In3Zn 0.976 2.09 0.6 1.00", "108 In3Ga 0.987 1.79 0.6 0.72", "109 In3Zn 0.984 1.86 0.6 1.03", "110 In2GaZn 0.988 1.81 0.8 0.59", "111 In2Zn 0.984 1.88 0.5 0.71", "112 In2Ga 1.037 1.50 0.5 0.50", "113 In4 1.008 1.75 0.5 1.04", "114 In2GaZn 1.004 1.60 0.4 1.15", "115 In2Zn2 1.002 1.71 2.0 0.82", "116 InGa2 0.994 1.80 0.2 0.56", "117 In2Zn 1.005 1.72 0.8 0.52", "118 InGa2 0.998 1.98 0.4 1.09", "119 In3Zn 0.970 2.02 0.9 0.25", "120 InGaZn 0.967 2.31 0.2 0.70", "121 In4 0.984 1.74 1.5 1.10", "122 In2Ga 1.021 1.69 0.6 0.87", "123 In4 1.016 1.59 0.6 0.99", "124 In3 0.991 1.73 0.5 0.42", "125 In3Ga 0.986 1.76 0.6 0.88", "126 In2GaZn 0.984 1.84 1.1 0.75", "127 In2Ga2 0.981 1.90 0.4 1.36", "128 In2Zn2 0.985 1.82 0.5 0.78", "129 In2Ga2 0.993 1.70 0.9 0.75", "130 In3Ga 0.970 2.28 1.4 1.13", "131 In2Zn2 0.969 2.37 0.8 0.59", "132 Ga2Zn 0.988 2.12 0.7 1.47", "133 InGaZn2 0.972 2.21 1.1 0.52", "134 InGa2 1.005 1.62 0.5 0.87", "135 In3Zn 0.973 2.09 0.7 0.93", "136 In2Ga 0.970 2.74 0.2 0.92", "137 In3Ga 0.986 1.84 0.7 1.35", "138 In3Zn 1.019 1.56 0.8 0.59", "139 InGa2 0.972 2.35 0.6 1.00", "140 In2Ga2 0.997 1.75 0.6 1.48", "141 InZn3 0.965 2.49 1.0 0.64", "142 In2Zn 0.977 2.07 0.4 0.22", "143 InGaZn2 1.012 1.81 1.3 1.45", "144 In2GaZn 1.012 1.59 0.6 0.62", "145 InGaZn 0.972 2.28 0.2 0.33", "146 In2Ga 0.977 2.20 0.3 0.48", "147 InGaZn2 0.981 1.83 1.0 0.91", "148 In3Ga 0.991 1.70 0.4 1.38", "149 In2GaZn 0.980 1.74 0.5 0.66", "150 InGa2Zn 0.984 1.86 0.4 0.78", "151 In3Ga 0.992 1.92 0.9 1.47", "152 In3Zn 1.021 1.51 0.5 0.38", "153 In3Ga 1.002 1.72 0.6 1.10", "154 In3 0.981 2.03 0.6 0.00", "155 In3 0.994 1.71 0.2 0.86", "156 In2Ga 0.991 1.77 0.2 0.33", "157 In4 0.982 2.16 0.4 1.04", "158 In3 0.987 1.71 1.4 1.09", "159 In3 0.977 2.04 0.8 0.71", "160 In3Zn 0.975 2.21 1.1 0.75", "161 In2Ga 0.970 2.37 0.2 0.84", "162 In2Ga2 0.977 2.10 0.7 0.75", "163 In4 0.978 1.82 0.9 1.25", "164 In4 0.993 1.64 1.1 1.12", "165 InGa2Zn 0.996 1.71 0.8 1.13", "166 In4 0.987 2.00 0.6 1.06", "167 InGa2 0.972 2.21 0.4 0.68"], "mean_eV": 0.83, "standard_deviation_eV": 0.35, "mean_by_metals_eV": {"In2Zn": "0.45 at 7 sites", "InGaZn": "0.48 at 4 sites", "In3": "0.60 at 10 sites", "InGa2": "0.72 at 6 sites", "In2Zn2": "0.73 at 3 sites", "In3Zn": "0.78 at 11 sites", "In2Ga": "0.78 at 9 sites", "In2GaZn": "0.81 at 9 sites", "InZn3": "0.90 at 3 sites", "InGaZn2": "0.91 at 4 sites", "In4": "1.05 at 12 sites", "In2Ga2": "1.08 at 4 sites", "In3Ga": "1.16 at 12 sites"}}, "O_on_which_no_minimum_was_kept": {"In2GaZn": 1}, "cell's_gap_eV": {"r²SCAN": 1.2, "HSE06": 2.21, "DD-PBE0": 3.0, "HISS": 3.12, "HSE06, relaxed": 2.32}, "lowest_at_charge_+1": [{"site": "O 154 (In3)", "its_metals_in_the_perfect_film_(and_how_many_O_each_has)": "In at 2.11 Å (5 O), In at 2.11 Å (6 O), In at 2.17 Å (5 O)", "hydrogen_is": "a hydroxyl", "hydrogen": [{"nearest_O_Å": 0.981, "next_O_Å": 2.03, "between_those_O_Å": 3.0, "nearest_O's_metals": "In at 2.13 Å (6 O), In at 2.29 Å (6 O), In at 2.54 Å (5 O)", "Bader_charge_e": 0.62}], "H's_wavenumbers_cm⁻¹": [3440, 961, 782], "film's_change": {"furthest_move": "O by 0.61 Å", "move_over_0.5_Å": "1 O", "bonds_made": "1 In–O"}, "atoms_within_3.5_Å_xyz": "H 0.00 0.00 0.00; O -0.73 -0.10 -0.65; O 1.52 -0.01 1.33; In -1.93 1.53 -1.31; O 1.81 -1.80 -1.13; In -2.38 -1.48 0.12; O -1.00 -2.23 1.41; In 0.55 -2.88 0.14; Ga 1.19 1.70 2.10; In -0.72 -1.39 -2.84; O 1.07 3.00 0.76; In 3.23 -0.55 -0.14; O -1.06 -2.81 -1.33; O -0.47 1.61 2.98", "formation_energy_eV": {"r²SCAN": -1.41, "HSE06": -1.28, "DD-PBE0": -0.95, "HISS": -1.0, "HSE06, relaxed": -1.25}}, {"site": "O 91 (In2Zn)", "its_metals_in_the_perfect_film_(and_how_many_O_each_has)": "Zn at 2.09 Å (4 O), In at 2.11 Å (6 O), In at 2.12 Å (5 O)", "hydrogen_is": "a hydroxyl", "hydrogen": [{"nearest_O_Å": 0.993, "next_O_Å": 1.73, "between_those_O_Å": 2.68, "nearest_O's_metals": "In at 2.16 Å (5 O), In at 2.18 Å (6 O), Zn at 2.26 Å (4 O)", "Bader_charge_e": 0.62}], "H's_wavenumbers_cm⁻¹": [3158, 1107, 1008], "film's_change": {"furthest_move": "Zn by 0.84 Å", "move_over_0.5_Å": "1 Zn and 1 O", "bonds_broken": "1 Zn–O", "bonds_made": "1 Zn–O"}, "atoms_within_3.5_Å_xyz": "H 0.00 0.00 0.00; O -0.55 -0.70 0.44; O 1.32 1.09 -0.27; O -1.11 0.62 -1.85; In 2.48 -0.58 -0.06; In -2.46 -0.42 -0.52; Zn 0.77 2.17 1.19; In -0.07 -0.98 2.55; Zn -0.16 -2.89 0.10; O 1.54 -2.36 -0.74; O -0.89 2.93 0.44; Zn 1.08 -1.58 -2.43; O 0.77 1.07 2.80; O 2.10 -1.23 1.93; Ga 1.71 1.70 -2.03; Zn -1.43 2.47 -1.54; O 2.32 -0.10 -2.33", "formation_energy_eV": {"r²SCAN": -1.35, "HSE06": -1.28, "DD-PBE0": -0.96, "HISS": -1.06, "HSE06, relaxed": -1.24}}], "lowest_H⁻_at_charge_−1,_from_153_starts": [{"hydrogen_is": "H on metal", "hydrogen": [{"nearest_O_Å": 2.617, "its_metals": "In at 1.82 Å (4 O), In at 2.17 Å (6 O)", "Bader_charge_e": -0.45}], "H's_wavenumbers_cm⁻¹": [1486, 773, 637], "film's_change": {"furthest_move": "O by 1.78 Å", "move_over_0.5_Å": "1 O", "bonds_broken": "2 In–O", "bonds_made": "1 Ga–O"}, "atoms_within_3.5_Å_xyz": "H 0.00 0.00 0.00; In 0.11 0.19 1.81; In 0.17 -0.65 -2.06; Ga 1.59 2.00 -0.36; O 1.87 1.28 1.31; O -1.53 -1.92 -1.03; O -2.51 0.60 0.84; O 1.67 -1.78 -1.25; In -1.90 1.91 -0.64; O -0.09 2.76 -0.21; O -1.54 0.61 -2.26; O 1.87 1.00 -1.92; O -1.13 -1.54 2.25; In -2.98 -1.43 0.61", "formation_energy_eV": {"r²SCAN": 1.08, "HSE06": 0.96, "DD-PBE0": 0.61, "HISS": 0.64, "HSE06, relaxed": 0.94}}, {"hydrogen_is": "H on metal", "hydrogen": [{"nearest_O_Å": 2.479, "its_metals": "In at 1.86 Å (4 O), Ga at 1.96 Å (4 O)", "Bader_charge_e": -0.49}], "H's_wavenumbers_cm⁻¹": [1476, 842, 548], "film's_change": {"furthest_move": "O by 0.47 Å", "bonds_made": "1 In–O"}, "atoms_within_3.5_Å_xyz": "H 0.00 0.00 0.00; In -1.28 -1.24 -0.52; Ga 1.05 1.61 0.39; Ga 2.05 -1.33 -0.24; O 2.40 0.51 -0.38; O 0.52 -2.48 -0.12; O -0.28 2.52 -0.47; O 0.59 1.35 2.16; O -2.54 0.35 -1.00; In -2.09 1.87 0.43; O -2.30 0.29 1.87; O 2.35 -1.76 1.51; O -2.13 -2.49 0.91; In -0.77 0.37 3.37", "formation_energy_eV": {"r²SCAN": 1.23, "HSE06": 1.13, "DD-PBE0": 0.78, "HISS": 0.8, "HSE06, relaxed": 1.11}}, {"hydrogen_is": "H on metal", "hydrogen": [{"nearest_O_Å": 2.319, "its_metals": "In at 1.91 Å (4 O), In at 1.92 Å (5 O)", "Bader_charge_e": -0.42}], "H's_wavenumbers_cm⁻¹": [1270, 1201, 682], "film's_change": {"furthest_move": "O by 1.38 Å", "move_over_0.5_Å": "1 O and 1 Ga", "bonds_broken": "2 In–O and 2 Ga–O", "bonds_made": "1 Ga–O"}, "atoms_within_3.5_Å_xyz": "H 0.00 0.00 0.00; In -1.20 -0.78 1.27; In -1.05 1.28 -0.97; O 1.58 -1.39 -0.98; O -2.56 0.02 -0.13; O -1.00 2.24 0.99; O 2.33 1.26 0.71; Ga 0.35 -1.42 -2.32; O 0.04 -2.58 1.30; O -0.49 0.21 -2.88; Zn 2.86 0.02 -0.74; Zn 0.85 2.70 0.95; O -0.52 -0.09 3.04; O -1.37 -1.95 -2.04; Ga 1.28 -2.96 -0.06; O 0.37 2.65 -1.87", "formation_energy_eV": {"r²SCAN": 1.25, "HSE06": 1.0, "DD-PBE0": 0.63, "HISS": 0.45, "HSE06, relaxed": 0.97}, "notes": ["It came from the search at a single site, whose runs are in that one's record.", "The film doesn't go back once this form is undone, but in r²SCAN stays 0.15 eV over where it began, which could hide a gain of its own."]}], "level_(+1/−1)_with_H⁻_alone_at_−1,_from_the_conduction_edge_eV": {"r²SCAN": 1.24, "HSE06": 1.12, "DD-PBE0": 0.79, "HISS": 0.76, "HSE06, relaxed": 1.09}, "methods_agree_on_its_sign": true, "lowest_hydroxyls_beside_two_trapped_electrons_at_charge_−1,_from_376_starts": [{"hydrogen_is": "a hydroxyl", "hydrogen": [{"nearest_O_Å": 0.978, "next_O_Å": 2.0, "between_those_O_Å": 2.93, "nearest_O's_metals": "In at 2.21 Å (6 O), In at 2.30 Å (4 O), In at 2.32 Å (6 O)", "Bader_charge_e": 0.61}], "trapped_electrons": {"of_the_highest_filled_level": "In with 4 O has 21% (and gains 0.62 e), Ga with 4 O has 18% (and gains 0.54 e)", "closest_of_those_metals": "In–Ga at 2.62 Å, against 3.37 in the perfect film"}, "H's_wavenumbers_cm⁻¹": [3497, 939, 899], "film's_change": {"furthest_move": "O by 2.77 Å", "move_over_0.5_Å": "3 O, 1 Zn and 1 In", "bonds_broken": "2 In–O, 2 Ga–O and 1 Zn–O", "bonds_made": "4 In–O and 1 Zn–O"}, "atoms_within_3.5_Å_xyz": "H 0.00 0.00 0.00; O 0.98 -0.01 -0.05; O -1.82 -0.01 0.83; O -0.92 0.26 -1.76; In 1.49 -0.82 1.95; In 1.14 -0.11 -2.34; O 0.64 1.12 2.36; Zn -0.79 2.24 -1.50; Ga -2.69 -0.10 -0.84; In 1.89 1.99 0.72; In -1.55 1.73 1.87; O -1.12 -2.95 0.29; O 0.63 3.14 -0.51; In 0.79 -3.18 -0.47; O 2.13 -2.59 0.96; O 3.26 0.35 1.20; O 1.64 -2.19 -2.17", "formation_energy_eV": {"r²SCAN": 0.34, "HSE06": 0.03, "DD-PBE0": -0.33, "HISS": -0.46, "HSE06, relaxed": 0.01}, "notes": ["The film doesn't go back once this form is undone, but in r²SCAN stays 1.36 eV over where it began, which could hide a gain of its own."]}, {"hydrogen_is": "a hydroxyl", "hydrogen": [{"nearest_O_Å": 0.973, "next_O_Å": 1.99, "between_those_O_Å": 2.94, "nearest_O's_metals": "Zn at 1.92 Å (4 O), In at 2.11 Å (6 O)", "Bader_charge_e": 0.59}], "trapped_electrons": {"of_the_highest_filled_level": "In with 4 O has 15% (and gains 0.48 e), In with 4 O has 14% (and gains 0.45 e)", "closest_of_those_metals": "In–In at 3.06 Å, against 3.94 in the perfect film"}, "H's_wavenumbers_cm⁻¹": [3577, 1096, 591], "film's_change": {"furthest_move": "O by 1.49 Å", "move_over_0.5_Å": "2 O, 1 In and 1 Zn", "bonds_broken": "4 In–O and 1 Zn–O", "bonds_made": "3 In–O and 1 Zn–O"}, "atoms_within_3.5_Å_xyz": "H 0.00 0.00 0.00; O -0.08 -0.46 0.85; O 0.18 1.37 -1.43; Zn 0.66 0.71 2.19; O -1.05 -1.37 -1.69; In -1.01 -2.27 0.28; O 2.16 1.27 1.10; Zn 1.26 2.44 -0.24; Ga 1.38 0.59 -2.56; In -2.61 0.20 -1.52; O -3.02 -0.86 0.29; O -2.47 2.10 -0.50; O 0.78 -3.40 -0.02", "formation_energy_eV": {"r²SCAN": 0.59, "HSE06": 0.43, "DD-PBE0": 0.11, "HISS": 0.25, "HSE06, relaxed": 0.39}, "notes": ["Here, in r²SCAN and HSE06, the highest filled level lies over the conduction edge or within 0.3 eV of it, so in a larger cell the band may take its electrons."]}, {"hydrogen_is": "a hydroxyl", "hydrogen": [{"nearest_O_Å": 0.988, "next_O_Å": 1.84, "between_those_O_Å": 2.81, "nearest_O's_metals": "In at 2.21 Å (5 O), In at 2.23 Å (5 O), In at 2.31 Å (6 O)", "Bader_charge_e": 0.61}], "trapped_electrons": {"of_the_highest_filled_level": "In with 4 O has 25% (and gains 0.77 e), In with 5 O has 11% (and gains 0.26 e)", "closest_of_those_metals": "In–In at 2.95 Å, against 3.52 in the perfect film"}, "H's_wavenumbers_cm⁻¹": [3297, 1070, 970], "film's_change": {"furthest_move": "O by 1.60 Å", "move_over_0.5_Å": "1 O, 1 Zn and 1 In", "bonds_broken": "2 In–O and 1 Zn–O", "bonds_made": "1 In–O and 1 Zn–O"}, "atoms_within_3.5_Å_xyz": "H 0.00 0.00 0.00; O 0.97 0.04 -0.18; O -1.71 -0.06 0.68; O -0.95 0.24 -1.91; In 1.61 -0.93 1.72; In 0.93 -0.53 -2.32; O 0.76 0.99 2.25; In -1.47 1.72 1.68; Ga -2.64 -0.15 -0.98; Zn -0.58 2.21 -1.67; In 1.92 1.98 0.64; O -0.84 -3.01 0.13; O 0.79 3.16 -0.64; O 1.73 1.26 -2.75; In 1.27 -3.25 -0.06; O 3.33 0.36 1.02", "formation_energy_eV": {"r²SCAN": 0.58, "HSE06": 0.32, "DD-PBE0": -0.02, "HISS": -0.02, "HSE06, relaxed": 0.28}, "notes": ["Here, in r²SCAN, the highest filled level lies over the conduction edge or within 0.3 eV of it, so in a larger cell the band may take its electrons."]}], "that_level_with_the_lower_of_H⁻_and_a_hydroxyl_beside_two_trapped_electrons_eV": {"r²SCAN": 0.87, "HSE06": 0.66, "DD-PBE0": 0.31, "HISS": 0.3, "HSE06, relaxed": 0.63}, "methods_agree_on_that_one's_sign": true, "notes": ["The defect was undone at 59 minima of charge +1, and the film gained under 0.05 eV at each."], "run_times": ["rough r²SCAN relaxations of a search, in our DFT code, 56 runs (168 to 169 atoms): 60 to 492 s each on 8 vCPUs (AMD EPYC, Intel Xeon).", "r²SCAN single points at the search's sites, with the search for lower states, in our DFT code, 5 runs (169 atoms): 11 to 110 s each on one H200.", "rough r²SCAN relaxations of a search, in our DFT code, 19 runs (169 atoms): 21 to 62 s each on one H200.", "rough r²SCAN relaxations of a search, in our DFT code (169 atoms): 37 s on one H100.", "r²SCAN relaxation and single point, in our DFT code, 9 runs (168 to 169 atoms): 12 to 21 s each on one H200.", "single points in HSE06, DD-PBE0, HISS, with the search for lower states, in our DFT code, 21 runs (168 to 169 atoms): 37 to 77 s each on one H200.", "HSE06 relaxation and single point, in our DFT code, 9 runs (168 to 169 atoms): 21 to 33 s each on one H200.", "single points in r²SCAN, HSE06, DD-PBE0, HISS, with the search for lower states, in our DFT code (168 atoms): 128 s on one H200.", "single points in HSE06, with the search for lower states, in our DFT code (168 atoms): 41 s on one H200.", "the whole cell's rough r²SCAN force constants, by finite differences, in our DFT code, 18 runs (169 atoms): 119 to 209 s each on one H200.", "r²SCAN saddle search and single point, in our DFT code, 12 runs (169 atoms): 14 to 23 s each on one H200.", "HSE06 saddle search and single point, in our DFT code, 12 runs (169 atoms): 29 to 55 s each on one H200.", "the molecule H₂ in each method, in our DFT code (2 atoms): 46 s on one H200.", "r²SCAN saddle search and single point, in our DFT code (169 atoms): 344 s on 8 vCPUs (Intel Xeon).", "single points in HSE06, DD-PBE0, HISS, with the search for lower states, in our DFT code, 4 runs (169 atoms): 42 to 55 s each on one H100.", "HSE06 saddle search and single point, in our DFT code (169 atoms): 34 s on one H100.", "the whole cell's rough r²SCAN force constants, by finite differences, in our DFT code (169 atoms): 150 s on one H100.", "r²SCAN force constants by finite differences, in our DFT code, 8 runs (169 atoms): 10 to 20 s each on one H200.", "rough r²SCAN relaxations of a search, in our DFT code, 100 runs (168 to 169 atoms): 129 to 2,782 s each on 4 vCPUs (AMD EPYC, Intel Xeon).", "r²SCAN relaxation and single point, in our DFT code, 5 runs (168 to 169 atoms): 156 to 646 s each on 8 vCPUs (AMD EPYC, Intel Xeon).", "HSE06 relaxation and single point, in our DFT code, 3 runs (169 atoms): 27 to 40 s each on one H100.", "r²SCAN force constants by finite differences, in our DFT code, 3 runs (169 atoms): 316 to 763 s each on 8 vCPUs (AMD EPYC, Intel Xeon)."]}